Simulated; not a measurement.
{"material": "Al0.75Sc0.25N with Zn on 4.17% of the cation sites and Hf on 4.17% of the cation sites, stress-free", "series": ["Wurtzites with 2 Zn on cation sites and 2 Hf on cation sites, in a cell of 48 formula units, stress-free: the host changes", "Al0.75Sc0.25N with 2 X on cation sites and 2 Hf on cation sites, in a cell of 48 formula units, stress-free: the element X changes", "Al0.75Sc0.25N with 2 Zn on cation sites and 2 X on cation sites, in a cell of 48 formula units, stress-free: the element X changes", "Al0.75Sc0.25N with n Zn on cation sites and n Hf on cation sites, in a cell of 48 formula units, stress-free: the number n changes"], "method": "Plane-wave PAW DFT in our DFT code, with static nuclei, in a neutral periodic cell of 48 formula units, Al32Sc12Hf2Zn2N48. Structures were searched with the learned potential PET-MAD, which also proposed the steps, and relaxed on r²SCAN+rVV10's forces at the k-point (¼, ¼, ¼). Values in r²SCAN, PBEsol and LDA are each relaxed again in that functional, on its own lattice, and HSE06's are single points on the r²SCAN+rVV10 structures. Energies, gaps and charges are taken on four k-points that include Γ, after a search for lower electronic states, which also tries spin in the main method, and in the others if the gap is narrow. A gap is between the last filled and the first empty level there, a defect's included. The smooth cutoff is centred at 570 eV, or 510 eV in HSE06. The cell's size and c/a are free, and it keeps its hexagonal or cubic shape. The cations are in one fixed quasi-random arrangement. Coordinations are Hoppe's effective ones, with their weighted bond lengths. The layered structure is the wurtzite's own cell, relaxed with each column's mean buckling held at zero, so it needn't be a minimum. Rock salt and zinc blende have a quasi-random arrangement of their own. Two cells' levels are lined up by the mean electrostatic potential at their N atoms. There is no vibrational, surface or interface energy.", "known_errors": ["The checks against measurements give mean differences, for r²SCAN+rVV10 unless another method is named. Our marks were set beforehand. A value's is in brackets, and changes between compositions or stresses have to be within 50% of their size, with 80% going the right way.", "The lattice constant a, against AlScN and GaScN films: 0.8% off on 13 values (mark 1%); the changes are 31% off; 9 of 9 go the right way. This met our marks.", "The ratio c/a, against AlScN, AlBN, GaScN and ZnMgO films: 0.9% off on 20 values (mark 1.5%); the changes are 33% off; 12 of 12 go the right way. This met our marks.", "The HSE06 gap, against AlScN, AlBN, AlYN and ZnMgO films: 12% off on 13 values (mark 10%); the changes are 39% off; 7 of 8 go the right way. This missed our marks.", "The dopant's share past which rock salt is lower than wurtzite, against where it first appears in films: 33% off on 4 values (mark 25%). This missed our marks. It's 49% against 35 to 40% in AlScN, 37% against 58% in ZnMgO, and 19% against 30% in AlCrN.", "Other dopants weren't checked, nor the effects of vacancies or strain.", "VASP's r²SCAN+rVV10 differs by 1% on 7 energies (of 339 meV per formula unit on average).", "In undoped crystals, on 33 energies (of 350 meV per formula unit on average), the differences from the RPA are 3% for r²SCAN+rVV10, 5% for r²SCAN, 9% for PBEsol, 6% for LDA and 4% for HSE06.", "A doped cell's stress-free phases are searched twice, the second time harder. So a lower form may remain.", "Another quasi-random arrangement of the dopants changed 36 energies between phases by 5% on average, and 27 meV per formula unit at most."], "energy_over_the_wurtzite_phase_meV_per_formula_unit": {"layered hexagonal (held flat)": {"r²SCAN+rVV10": 94.0, "r²SCAN": 104.4, "PBEsol": 59.8, "LDA": 52.1, "HSE06": 91.9, "methods_agree_on_the_sign": "yes"}, "rock salt": {"r²SCAN+rVV10": 147.3, "r²SCAN": 193.3, "PBEsol": 71.9, "LDA": 52.4, "HSE06": 153.9, "methods_agree_on_the_sign": "yes"}, "zinc blende": {"r²SCAN+rVV10": 107.7, "r²SCAN": 106.6, "PBEsol": 100.3, "LDA": 103.8, "HSE06": 112.5, "methods_agree_on_the_sign": "yes"}}, "lowest_of_these": {"r²SCAN+rVV10": "wurtzite", "r²SCAN": "wurtzite", "PBEsol": "wurtzite", "LDA": "wurtzite", "HSE06": "wurtzite"}, "changes": {"from": "AlN with Sc on 25% of the cation sites, stress-free", "the layered hexagonal (held flat) phase's energy over the wurtzite phase's, in meV per formula unit": {"r²SCAN+rVV10": -17.6, "r²SCAN": -17.9, "PBEsol": -15.0, "LDA": -14.3, "HSE06": -17.8, "methods_agree_on_the_sign": "yes"}, "the rock salt phase's energy over the wurtzite phase's, in meV per formula unit": {"r²SCAN+rVV10": -10.4, "r²SCAN": -9.1, "PBEsol": -2.6, "LDA": -1.0, "HSE06": -6.4, "methods_agree_on_the_sign": "too close to tell"}, "the zinc blende phase's energy over the wurtzite phase's, in meV per formula unit": {"r²SCAN+rVV10": 7.9, "r²SCAN": 7.7, "PBEsol": 6.9, "LDA": 7.3, "HSE06": 8.8, "methods_agree_on_the_sign": "yes"}, "the wurtzite phase's gap, in eV": {"r²SCAN+rVV10": -0.68, "r²SCAN": -0.7, "PBEsol": -0.58, "LDA": -0.58, "HSE06": -0.7, "methods_agree_on_the_sign": "yes"}, "the wurtzite phase's last filled and first empty levels, in eV": {"HSE06": [0.48, -0.22]}}, "phases": {"wurtzite": {"search": "PET-MAD relaxed 51 starts, of which 51 kept this phase, and r²SCAN+rVV10 refined 2.", "r²SCAN+rVV10": {"a_A": 3.248, "c_A": 5.013, "c_over_a": 1.543, "mean_u": 0.3924, "least_and_most_buckling_of_a_column_A": [0.33, 0.63], "volume_per_cation_site_A3": 22.9, "by_element": {"Al": {"coordination": 4.0, "bond_A": 1.903, "bader_charge_e": 2.49}, "Hf": {"coordination": 4.0, "bond_A": 2.037, "bader_charge_e": 2.32}, "Sc": {"coordination": 4.0, "bond_A": 2.078, "bader_charge_e": 1.89}, "Zn": {"coordination": 3.9, "bond_A": 2.044, "bader_charge_e": 1.08}, "N": {"coordination": 3.8, "bond_A": 1.942, "bader_charge_e": -2.28}}}, "r²SCAN": {"a_A": 3.251, "c_A": 5.028}, "PBEsol": {"a_A": 3.254, "c_A": 5.0}, "LDA": {"a_A": 3.23, "c_A": 4.949}, "gap_eV": {"r²SCAN+rVV10": 3.25, "r²SCAN": 3.27, "PBEsol": 2.85, "LDA": 2.82, "HSE06": 4.11}}, "layered hexagonal (held flat)": {"r²SCAN+rVV10": {"a_A": 3.419, "c_A": 4.295, "c_over_a": 1.256, "mean_u": 0.5, "least_and_most_buckling_of_a_column_A": [0.0, 0.0], "volume_per_cation_site_A3": 21.73, "by_element": {"Al": {"coordination": 4.5, "bond_A": 1.969, "bader_charge_e": 2.51}, "Hf": {"coordination": 4.8, "bond_A": 2.075, "bader_charge_e": 2.35}, "Sc": {"coordination": 4.9, "bond_A": 2.11, "bader_charge_e": 1.88}, "Zn": {"coordination": 4.5, "bond_A": 2.098, "bader_charge_e": 1.11}, "N": {"coordination": 4.5, "bond_A": 2.007, "bader_charge_e": -2.29}}}, "r²SCAN": {"a_A": 3.423, "c_A": 4.302}, "PBEsol": {"a_A": 3.424, "c_A": 4.285}, "LDA": {"a_A": 3.398, "c_A": 4.245}, "gap_eV": {"r²SCAN+rVV10": 2.17, "r²SCAN": 2.19, "PBEsol": 1.76, "LDA": 1.71, "HSE06": 2.99}, "last_filled_and_first_empty_levels'_shifts_from_the_wurtzite_phase_eV": {"HSE06": [0.88, -0.24]}}, "rock salt": {"search": "PET-MAD relaxed 51 starts, of which 51 kept this phase, and r²SCAN+rVV10 refined 2.", "r²SCAN+rVV10": {"a_A": 4.208, "volume_per_cation_site_A3": 18.63, "by_element": {"Al": {"coordination": 5.9, "bond_A": 2.065, "bader_charge_e": 2.52}, "Sc": {"coordination": 5.9, "bond_A": 2.162, "bader_charge_e": 1.9}, "Zn": {"coordination": 5.8, "bond_A": 2.187, "bader_charge_e": 1.14}, "Hf": {"coordination": 5.9, "bond_A": 2.141, "bader_charge_e": 2.42}, "N": {"coordination": 5.8, "bond_A": 2.092, "bader_charge_e": -2.31}}}, "r²SCAN": {"a_A": 4.214}, "PBEsol": {"a_A": 4.208}, "LDA": {"a_A": 4.173}, "gap_eV": {"r²SCAN+rVV10": 1.85, "r²SCAN": 1.88, "PBEsol": 1.41, "LDA": 1.34, "HSE06": 2.73}, "last_filled_and_first_empty_levels'_shifts_from_the_wurtzite_phase_eV": {"HSE06": [0.76, -0.62]}}, "zinc blende": {"search": "PET-MAD relaxed 51 starts, of which 51 kept this phase, and r²SCAN+rVV10 refined 2.", "r²SCAN+rVV10": {"a_A": 4.521, "volume_per_cation_site_A3": 23.11, "by_element": {"Al": {"coordination": 4.0, "bond_A": 1.909, "bader_charge_e": 2.48}, "Sc": {"coordination": 4.0, "bond_A": 2.067, "bader_charge_e": 1.86}, "Zn": {"coordination": 4.0, "bond_A": 2.03, "bader_charge_e": 1.05}, "Hf": {"coordination": 4.0, "bond_A": 2.043, "bader_charge_e": 2.3}, "N": {"coordination": 3.8, "bond_A": 1.945, "bader_charge_e": -2.26}}}, "r²SCAN": {"a_A": 4.528}, "PBEsol": {"a_A": 4.524}, "LDA": {"a_A": 4.487}, "gap_eV": {"r²SCAN+rVV10": 2.67, "r²SCAN": 2.71, "PBEsol": 2.26, "LDA": 2.25, "HSE06": 3.39}, "last_filled_and_first_empty_levels'_shifts_from_the_wurtzite_phase_eV": {"HSE06": [0.15, -0.56]}}}, "r²SCAN+rVV10_structure_of_the_wurtzite_phase": {"cell_A": [[9.745, 0.0, 0.0], [0.0, 11.252, 0.0], [0.0, 0.0, 10.026]], "fractional_positions": {"Al": "0.9997 0.0015 0.0018; 0.1625 0.2476 0.0085; 0.9987 0.1615 0.2517; 0.1611 0.4104 0.2515; 0.9934 0.9994 0.5016; 0.1547 0.2490 0.4966; 0.9952 0.1583 0.7542; 0.9984 0.5002 0.0080; 0.1565 0.9203 0.2575; 0.9951 0.5036 0.4955; 0.1555 0.7538 0.5060; 0.9897 0.6736 0.7478; 0.1596 0.9194 0.7480; 0.3321 0.1722 0.2633; 0.5037 0.4079 0.2590; 0.5102 0.2483 0.5005; 0.3351 0.4976 0.0163; 0.5024 0.7510 0.9986; 0.5082 0.9215 0.2571; 0.5111 0.7534 0.5032; 0.5042 0.9147 0.7462; 0.8392 0.2433 0.0041; 0.6688 0.1608 0.2573; 0.6744 0.9972 0.5032; 0.8345 0.2436 0.4999; 0.6742 0.1588 0.7481; 0.8359 0.7508 0.9989; 0.8369 0.9194 0.2526; 0.6716 0.5053 0.4982; 0.8343 0.7515 0.5018; 0.6730 0.6783 0.7552; 0.8388 0.9155 0.7487", "Hf": "0.1629 0.4158 0.7524; 0.8315 0.4143 0.7466", "Sc": "0.1545 0.7507 0.9922; 0.3292 0.9987 0.0085; 0.5037 0.2520 0.0014; 0.3328 0.9939 0.4813; 0.3323 0.1603 0.7357; 0.5035 0.4193 0.7438; 0.3310 0.6766 0.2430; 0.3308 0.5001 0.4765; 0.3364 0.6750 0.7424; 0.6734 0.9937 0.9934; 0.8340 0.4119 0.2472; 0.6710 0.6713 0.2391", "Zn": "0.0001 0.6718 0.2540; 0.6642 0.5049 0.0012", "N": "0.9998 0.0029 0.1928; 0.1640 0.2455 0.1994; 0.9966 0.1623 0.4414; 0.1461 0.4097 0.4431; 0.9977 0.0012 0.6909; 0.1461 0.2455 0.6867; 0.0016 0.1659 0.9448; 0.1672 0.4163 0.9578; 0.0114 0.4980 0.1919; 0.1639 0.7680 0.1926; 0.9972 0.6662 0.4581; 0.1454 0.9122 0.4450; 0.9984 0.5114 0.6886; 0.1497 0.7574 0.7007; 0.9813 0.6534 0.9347; 0.1552 0.9267 0.9350; 0.3323 0.0046 0.2284; 0.5016 0.2438 0.2125; 0.3313 0.1831 0.4565; 0.5172 0.4112 0.4518; 0.3329 0.9821 0.6927; 0.5181 0.2414 0.6908; 0.3213 0.1728 0.9442; 0.4878 0.4232 0.9458; 0.3333 0.4843 0.2135; 0.5004 0.7695 0.1855; 0.3328 0.6868 0.4598; 0.5206 0.9120 0.4444; 0.3270 0.4995 0.6836; 0.5175 0.7567 0.6907; 0.3408 0.6589 0.9593; 0.4960 0.9081 0.9335; 0.6692 0.0015 0.2020; 0.8331 0.2329 0.1931; 0.6713 0.1618 0.4475; 0.8331 0.4130 0.4639; 0.6716 0.9967 0.6972; 0.8359 0.2364 0.6894; 0.6826 0.1698 0.9348; 0.8469 0.4061 0.9504; 0.6546 0.4919 0.2018; 0.8397 0.7659 0.1844; 0.6707 0.6677 0.4489; 0.8346 0.9162 0.4447; 0.6728 0.5187 0.6902; 0.8327 0.7557 0.6919; 0.6686 0.6796 0.9447; 0.8518 0.9105 0.9361"}}, "run_times": ["one phase's search with PET-MAD, and its r²SCAN+rVV10 relaxations in our DFT code, 6 runs (96 atoms): 118 to 233 s each on 8 vCPUs (AMD EPYC, AMD EPYC 9755).", "one route's r²SCAN+rVV10 relaxations and elastic bands in our DFT code, with starts and steps from PET-MAD (96 atoms): 743 s on 8 vCPUs (AMD EPYC 9755).", "r²SCAN+rVV10 single points in our DFT code, with a search for lower electronic states and Bader charges (96 atoms): 712 s on 8 vCPUs (AMD EPYC 9755).", "the phases, bands and saddle relaxed again in r²SCAN, in our DFT code, with steps from PET-MAD (96 atoms): 631 s on 8 vCPUs (AMD EPYC 9755).", "r²SCAN single points in our DFT code, with a search for lower electronic states (96 atoms): 338 s on 8 vCPUs (AMD EPYC 9755).", "the phases, bands and saddle relaxed again in PBEsol, in our DFT code, with steps from PET-MAD (96 atoms): 738 s on 8 vCPUs (AMD EPYC 9755).", "PBEsol single points in our DFT code, with a search for lower electronic states (96 atoms): 76 s on 8 vCPUs (AMD EPYC 9755).", "the phases, bands and saddle relaxed again in LDA, in our DFT code, with steps from PET-MAD (96 atoms): 447 s on 8 vCPUs (AMD EPYC 9755).", "LDA single points in our DFT code, with a search for lower electronic states (96 atoms): 87 s on 8 vCPUs (AMD EPYC 9755).", "HSE06 single points in our DFT code, with a search for lower electronic states (96 atoms): 41 s on one H100."]}